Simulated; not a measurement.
{"formula": "PdPt2Sn4", "space_group": "C2/m", "property": "orbital make-up of the electronic states", "method": {"name": "r²SCAN, with Löwdin's projections of the states", "program": "our DFT code", "known_error": "In our tests on 61 crystals, our DFT code and VASP agreed within 0.05 eV on a centre and 1 point on a share nine times in ten, but another choice of orbitals often changes a share by 10 to 60% of itself, and typically moves a centre by 0.1 eV, or by 0.3 for an early metal's d and 0.7 for a metal's p."}, "notes": ["Our DFT code projects the states on free atoms' orbitals, made orthogonal by Löwdin's method, and our own script averages over energy, so counts and shares are approximate.", "A shell's centre is the mean energy of the middle 80% of its filled states, over all its element's atoms, and its marks are the means around their 10% and 90% points. Its count includes its share of the bonds, so a formally empty shell has one too.", "Energies are from the Fermi level, and states are counted down to −12 eV, or −17 for Sn 5s and Sn 5p. A shell may have gaps between its marks, so its centre is a mean and needn't be a level. Weight in a distant band can pull a mark far out, and the centre too.", "Densities of states are of both spins, and are converged to about 5%, except beside narrow peaks and in dips. Those at the Fermi level are averaged over about 0.1 eV, so beside a steep edge they take in its tail.", "The rest of the states lies in shells that aren't named, such as most elements' outer s, or in no orbital, as between the atoms. Most metals' empty p shells aren't projected on, so their neighbours' counts and shares take in part of that weight.", "These states are calculated without spin–orbit coupling, which would split Pt 5d and Sn 5p."], "caution": "The crystal's structure or ground state is in some doubt; see the notes after the results.", "values": {"filled_shells": {"Pd 4d": {"electrons_per_atom": 9.3, "centre_eV": -3.6, "lower_mark_eV": -5.2, "upper_mark_eV": -2.2}, "Pt 5d": {"electrons_per_atom": 9.0, "centre_eV": -3.69, "lower_mark_eV": -5.5, "upper_mark_eV": -2.2}, "Sn 5s": {"electrons_per_atom": 1.5, "centre_eV": -7.34, "lower_mark_eV": -9.8, "upper_mark_eV": -2.0}, "Sn 5p": {"electrons_per_atom": 2.5, "centre_eV": -3.41, "lower_mark_eV": -7.2, "upper_mark_eV": -0.7}}, "states_at_the_fermi_level_per_eV_per_atom": 0.38, "mean_states_per_eV_per_atom_in_ranges_from_the_fermi_level": {"−1.5 to 0 eV": 0.43, "−0.3 to 0 eV": 0.37, "0 to 0.3 eV": 0.38, "0 to 1.5 eV": 0.35}, "shares_at_the_fermi_level_percent": {"Sn 5p": 59, "Pt 5d": 16, "Sn 5s": 11, "Pd 4d": 7, "the rest": 7}, "states_at_the_fermi_level_per_eV_per_atom_of_its_element": {"Pd 4d": 0.19, "Pt 5d": 0.22, "Sn 5s": 0.072, "Sn 5p": 0.39}}, "structure": {"cell": {"a": 13.077, "b": 3.927, "c": 6.665, "beta": 118.17}, "sites": [["Pd", "2a", 0, 0, 0], ["Pt", "4i", 0.2514, 0, 0.2817], ["Sn", "4i", 0.1033, 0, 0.4652], ["Sn", "4i", 0.3643, 0, 0.033]], "relaxed_in": "r²SCAN", "starting_structure": "a calculated one from the Alexandria database"}, "ground_state": {"method": "r²SCAN", "program": "our DFT code", "energy_above_hull_meV_per_atom": 41, "magnetic_order": "none"}, "notes_on_the_results": {"notes": ["Within 1.5 eV of the Fermi level the density of states, per eV and atom and averaged over about 0.1 eV, is highest (0.55) at −1.10 eV. Within 1.5 eV of the Fermi level it is lowest (0.29) at +0.55 eV.", "The remaining notes are on the crystal's structure and ground state.", "The crystal's relaxation began in space group P-1 with 7 atoms in the primitive cell, and ended within 0.03 Å of the higher symmetry of space group C2/m.", "Another structure of this formula, one from Alexandria in space group R-3m, lies 34 meV per atom below the crystal."]}, "run_times": {"this_property": ["Our DFT code, r²SCAN single point with density of states (7 atoms, 360 k-points, 2,376-point k-mesh for the density of states): 96 s on 16 vCPUs (Intel Xeon)."]}}